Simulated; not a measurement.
{"material": "amorphous Si₁₈Sb₁₆Te₅₂.₁Se₁₃.₉", "family": "chalcogenide glasses", "design": {"Ge": 0, "As": 0, "Sb": 16, "Si": 18, "Ga": 0, "chalcogens": {"Te": 79, "Se": 21}}, "nominal_atomic_percent": {"Si": 18, "Sb": 16, "Te": 52.14, "Se": 13.86}, "method": "One small cell of this glass, which a learned potential quenched from the melt. r²SCAN-D3 in the DFT code relaxed the atoms without spin, in a cell whose volume the potential had set, and HSE06 was run on the result. A gap lies between a cell's highest filled and lowest empty levels at Γ. The gap without tail states leaves about four orbitals per hundred atoms out of each band. The formation energy is from the elements' crystals, with no correction. The quench is many orders of magnitude faster than any real melt's, and the glass has no hydrogen or pores, so a deposited film may be denser or lighter. This composition may crystallise or unmix when it is really melted. In tests r²SCAN-D3 lowered the potential's resting cells by 20 to 75 meV/atom, so the potential's structures are approximate. No glass with Sb and without Ge was compared with measurements. In such selenides this potential has given Sb four Se at 2.72 Å, where measured Ge–Ga–Sb–Se glasses have three at 2.58 Å, so this network may be its artefact.", "check_against_measurements": "None of these values has been checked against measurements.", "atoms_in_the_cell": {"Sb": 14, "Se": 11, "Si": 15, "Te": 43}, "shows_crystalline_order": false, "formation_energy_ev_per_atom": -0.049, "r2scan_gap_ev": 0.705, "r2scan_gap_without_tail_states_ev": 1.261, "hse06_gap_ev": 1.058, "hse06_gap_without_tail_states_ev": 1.637, "relaxation": {"converged": true, "steps": 14, "energy_change_ev": -1.682, "largest_force_left_ev_per_angstrom": 0.051}, "structure_from_the_learned_potential": {"cubic_cell_side_angstrom": 14.355, "positions_angstrom": {"Sb": [[11.964, 3.89, 0.237], [10.517, 5.974, 6.388], [3.908, 12.231, 12.291], [0.325, 4.522, 11.816], [12.753, 4.89, 7.903], [2.542, 5.719, 6.857], [7.708, 3.897, 3.074], [7.104, 9.884, 0.157], [14.211, 11.055, 11.182], [9.626, 9.167, 9.674], [7.524, 4.688, 13.644], [2.714, 8.411, 12.8], [0.368, 7.037, 4.098], [10.647, 8.454, 3.491]], "Se": [[1.694, 3.791, 8.473], [8.892, 13.455, 5.496], [0.878, 11.157, 2.747], [8.08, 9.849, 5.886], [6.03, 0.084, 3.24], [6.021, 7.316, 3.102], [0.949, 13.773, 0.139], [12.035, 9.453, 1.521], [6.337, 12.367, 8.1], [0.269, 7.108, 6.725], [13.724, 5.711, 13.909]], "Si": [[9.425, 4.17, 10.197], [7.639, 3.637, 7.208], [0.341, 13.355, 2.334], [6.317, 10.825, 4.712], [12.961, 10.9, 3.023], [7.839, 2.544, 10.697], [4.978, 6.471, 1.215], [7.517, 0.154, 1.494], [0.316, 1.618, 14.268], [8.306, 11.84, 7.031], [7.418, 12.728, 3.895], [5.043, 9.366, 3.374], [5.007, 11.283, 6.597], [2.046, 1.715, 7.59], [0.411, 1.008, 5.997]], "Te": [[8.148, 5.733, 8.616], [1.693, 0.603, 3.773], [12.64, 1.802, 12.776], [1.975, 4.732, 4.293], [13.849, 2.69, 2.048], [12.293, 9.952, 5.257], [9.123, 5.829, 1.626], [13.344, 13.486, 6.923], [12.05, 5.941, 3.756], [4.277, 1.429, 6.435], [5.228, 3.941, 1.372], [5.786, 3.687, 11.471], [0.038, 9.159, 13.202], [2.527, 6.895, 1.034], [2.309, 6.394, 10.895], [10.322, 9.582, 12.423], [1.659, 0.342, 9.713], [6.703, 11.274, 11.982], [2.959, 9.077, 4.782], [6.815, 9.115, 10.184], [4.297, 8.946, 7.237], [13.219, 2.905, 5.513], [9.615, 3.409, 5.629], [2.922, 10.45, 10.383], [7.493, 1.459, 8.469], [8.765, 0.79, 12.269], [9.935, 5.601, 12.177], [10.042, 11.835, 8.805], [8.68, 12.227, 1.712], [4.592, 10.597, 1.219], [11.558, 11.985, 12.227], [12.42, 6.825, 10.191], [13.335, 9.286, 9.121], [4.238, 0.104, 10.557], [6.362, 0.405, 13.635], [12.215, 13.305, 2.711], [6.099, 7.168, 13.372], [9.301, 1.887, 1.829], [0.723, 11.338, 7.166], [11.372, 2.839, 9.335], [5.459, 4.004, 5.998], [3.007, 12.82, 6.338], [2.214, 2.921, 13.272]]}}, "structure_relaxed_by_dft": {"cubic_cell_side_angstrom": 14.355, "positions_angstrom": {"Sb": [[11.785, 3.434, 13.781], [10.737, 5.964, 6.49], [3.89, 12.198, 12.228], [0.721, 4.251, 11.818], [12.991, 4.934, 8.135], [2.806, 5.513, 6.823], [7.752, 4.297, 2.966], [7.122, 9.777, 0.182], [13.99, 11.265, 11.5], [9.729, 9.486, 9.684], [7.526, 5.072, 13.429], [2.555, 8.562, 12.964], [0.375, 6.969, 4.397], [10.628, 7.999, 3.636]], "Se": [[2.165, 3.562, 8.492], [8.711, 13.605, 5.493], [0.734, 10.986, 2.715], [8.268, 9.95, 6.037], [5.799, 14.208, 3.101], [6.321, 7.415, 2.901], [0.969, 13.562, 0.246], [11.699, 9.334, 1.668], [6.221, 12.43, 8.106], [0.581, 7.07, 6.984], [13.418, 5.442, 13.402]], "Si": [[9.273, 4.489, 10.21], [7.571, 3.655, 7.123], [0.243, 13.21, 2.401], [6.473, 10.748, 4.829], [12.825, 10.737, 3.128], [7.628, 2.904, 10.705], [4.831, 6.528, 1.301], [7.408, 0.226, 1.513], [0.28, 1.381, 14.208], [8.259, 12.003, 7.109], [7.374, 12.686, 3.849], [5.228, 9.336, 3.417], [4.999, 11.294, 6.574], [2.307, 1.546, 7.436], [0.577, 1.052, 5.898]], "Te": [[8.036, 5.814, 8.397], [1.548, 0.702, 3.534], [13.094, 1.414, 12.213], [1.997, 4.609, 4.326], [13.216, 2.393, 1.677], [12.418, 9.572, 5.323], [9.467, 5.835, 1.32], [13.679, 13.512, 6.996], [12.234, 5.619, 3.93], [4.498, 1.105, 6.224], [5.32, 4.076, 1.351], [5.562, 4.065, 11.339], [14.216, 9.239, 13.379], [2.399, 6.936, 1.245], [2.533, 6.366, 11.184], [10.274, 9.657, 12.475], [1.763, 14.31, 9.345], [6.757, 11.321, 12.08], [3.135, 8.828, 4.757], [6.823, 9.25, 10.275], [4.387, 8.932, 7.232], [12.969, 2.504, 6.005], [9.642, 3.524, 5.646], [2.764, 10.416, 10.462], [7.504, 1.6, 8.557], [8.633, 1.261, 12.378], [9.698, 6.242, 11.919], [9.869, 12.246, 9.003], [8.703, 12.381, 1.671], [4.652, 10.602, 1.323], [11.423, 12.147, 12.572], [12.828, 7.108, 10.281], [12.954, 9.673, 9.255], [4.199, 0.173, 10.722], [6.255, 0.639, 13.663], [12.164, 13.178, 2.92], [5.808, 7.377, 13.385], [9.12, 1.906, 2.177], [0.988, 11.215, 6.87], [11.19, 3.115, 9.476], [5.481, 3.701, 5.683], [3.065, 12.595, 5.583], [2.306, 2.734, 13.626]]}}, "run_times": ["a learned potential's quench at 0.5 K/ps in LAMMPS, 4 melts to a run, 4 runs (399 to 401 atoms): 5,086 to 7,477 s each on 4 vCPUs (AMD EPYC).", "a learned potential's quench of 6 small cells in LAMMPS (78 atoms): 278 s on 4 vCPUs (AMD EPYC).", "r²SCAN-D3 relaxation, 6 runs (77 to 83 atoms): 181 to 471 s each on 16 vCPUs (AMD EPYC, Intel Xeon).", "r²SCAN-D3 single point, 6 runs (77 to 83 atoms): 10 to 14 s each on 16 vCPUs (AMD EPYC, Intel Xeon).", "HSE06 single point, 6 runs (77 to 83 atoms): 31 to 53 s each on 16 vCPUs (AMD EPYC, Intel Xeon)."]}